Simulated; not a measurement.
{"formula": "SrAu2S2", "space_group": "I4_1/amd", "property": "point defect", "of": {"defect": "Li on Sr's site"}, "method": {"name": "HSE06 supercell at one k-point, with the atoms held where r²SCAN+rVV10 left them after a search in PBEsol, and corrected for its size", "program": "VASP 6.6.1, with our DFT code for the band gap and the permittivities, and pydefect 0.10.1 for the correction"}, "notes": ["Charges from +1 to −1 were calculated, in a supercell of 50 atoms whose images lie 11.6 Å apart. There, at one mean-value k-point, away from Γ, VASP relaxed nine defect structures with PBEsol, and then, with r²SCAN+rVV10, the best at each charge that the defect held. A relaxation stops, often at its first step in the second functional, once it is predicted to gain under 4 meV more in the first or 8 meV in the second, and that gain is counted. One that runs out of steps may have up to 50 meV left. The size correction (after Kumagai and Oba) uses a static permittivity of 10.6 to 13.2 by axis.", "Only the nearest neighbours are listed, so longer bonds may be left out.", "The remaining notes are on the crystal's structure and ground state.", "The gap in r²SCAN+rVV10 is typically 20 to 30% too narrow, by our tests.", "With spin–orbit coupling a gap in r²SCAN+rVV10 is usually too narrow, so it needn't be nearer the real one than the gap without."], "caution": "Some of these results are doubtful; see the notes after them.", "structure": {"origin_choice": 2, "cell": {"a": 6.139, "c": 12.59}, "sites": [["Sr", "4a", 0, 0.75, 0.125], ["Au", "8d", 0, 0, 0.5], ["S", "8e", 0, 0.25, 0.1123]], "relaxed_in": "r²SCAN+rVV10", "starting_structure": "a calculated one, made by putting other elements into a structure from the Materials Project or the Crystallography Open Database and relaxing it with the learned potential PET-OMat"}, "values": {"host_band_gap_eV": 2.43, "stable_charges": [0, -1], "transition_levels": [{"charges": "0/-1", "above_valence_band_eV": 0.05, "below_conduction_band_eV": 2.37, "kind": "shallow acceptor"}]}, "ground_state": {"method": "r²SCAN+rVV10", "program": "our DFT code", "energy_above_hull_meV_per_atom": 6, "magnetic_order": "none"}, "notes_on_the_results": {"notes": ["VASP then ran HSE06 on two of the defect's structures and on the perfect cell, with the atoms held. Those are the states that were stable in r²SCAN or might become so, and the hybrid hasn't tested any other charge. The valence-band top is the perfect cell's highest level, moved by r²SCAN's step from its k-point to the true top, and the gap of 2.4 eV is HSE06's by our DFT code. These values leave out spin–orbit coupling, which narrows the ground state's gap by 0.19 eV.", "As the Fermi level rises through the gap, the defect's charge goes from 0 to −1. (0/−1) is shallow: no deeper state of its hole was found, and a hydrogen-like model with a calculated band mass of 0.59 free-electron masses binds it by roughly 0.053 eV. No positive state was found to be stable in the gap.", "Counting from the valence-band top, the study from r²SCAN+rVV10's energies, in the same gap, has (0/−1) shallow, about 0.053 eV from the valence-band top by a hydrogen-like model.", "At a charge of −1, it has 3 S at 2.57 to 2.67 Å and 1 Au at 3.08 Å, where Sr had 6 S at 2.99 to 3.07 Å (of which 3 S are now 3.34 to 3.78 Å away), and lies 0.8 Å off the site.", "In HSE06 some of the charge is in a band at a charge of 0, so that state is left out.", "These further numbers aren't settled. A state at a charge of 0 isn't counted, since some of the charge is in a band. If it is counted, then by HSE06's own states, at 0 and −1, (0/−1) lies 0.19 eV above the valence-band top. The energy of so spread a hole depends on the cell. At its one k-point, the perfect crystal's highest filled level lies 0.09 eV below the valence-band top, and the hole gains up to 0.11 eV by exchange with itself.", "A shallow level's depth isn't the hybrid's own, since the model takes its mass and permittivity from the study in r²SCAN. HSE06 often makes so wide a gap too narrow, by a few tenths of an eV or, in the widest, by over 2 eV, so levels may lie further from one edge or both than is given, and one just inside the true gap may be missed."], "on_the_method": {"known_error": "Only two deep acceptors' levels were checked, which were 0.06 and 0.13 eV deeper than measured."}}, "run_times": {"this_property": ["Our DFT code, r²SCAN single point, 2 runs (10 atoms): 11 s (36 k-points) and 11 s (144 k-points) on 4 vCPUs (AMD EPYC).", "Our DFT code, r²SCAN single point with band energies, 2 runs (10 atoms, 36 k-points): 9 s (bands at 19 k-points) and 16 s (bands at 49 k-points) on 4 vCPUs (AMD EPYC).", "Our DFT code, HSE06 single point with band energies (10 atoms, 75 k-points, bands at 2 k-points): 58 s on 16 vCPUs (AMD EPYC).", "Our DFT code, r²SCAN single point with band energies (10 atoms, 75 k-points, bands at 4 k-points): 7 s on 4 vCPUs (AMD EPYC).", "Our DFT code, r²SCAN DFPT Γ-point phonons, permittivity and Born charges with their ground state (10 atoms, 75 k-points, further k-points of its own for the field's response): 44 s on 16 vCPUs (AMD EPYC).", "pydefect, finite-size charge corrections, 8 runs: 2 to 4 s each on 4 vCPUs, summing to 18 s.", "Its runs, timed or not, include those on the perfect crystal, and the semilocal search for the defect's structures."]}}